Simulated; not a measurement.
{"formula": "MgAu2Ga3", "space_group": "Immm", "property": "optical response and colour of a metal", "method": {"name": "r²SCAN", "program": "dft", "known_error": "In our tests on 21 metals, its reflectance near 633 nm missed the measured one by 4 percentage points in the median, but by 19 to 28 in copper, TiN and AuAl₂, and in an earlier test by 38 in VN."}, "notes": ["The spectrum is that of independent particles, without local fields or spin–orbit coupling. The free electrons' damping isn't calculated, but taken as 0.1 eV. The transitions between bands are smeared by 0.1 eV, and their lifetimes, which would smooth peaks and dips, are left out.", "A reflectance is a flat surface's at normal incidence, and the colour is that of its mirror reflection in daylight. They and ε are means over polarisations. The film is free-standing and has that mean ε, and the sunlight is AM1.5G. The sphere is far smaller than the wavelength, and a value for a range is a mean over photon energy.", "r²SCAN puts the filled d bands of Au too high, so any transitions from them begin too low, in a true metal by some tenths of an eV.", "The lowest plasmon is taken as the first energy at which ε₁ rises through zero with an ε₂ under 2, or under 5 if that zero is sharp. The strongest peak of energy loss can lie far higher. Over 8 eV ε₁ often grazes zero, so the plasmon can be many eV wide, and another zero could have counted. Its energy hasn't been tested against measurement."], "structure": {"cell": {"a": 3.982, "b": 8.375, "c": 13.082}, "sites": [["Mg", "4i", 0, 0, 0.3818], ["Au", "4g", 0, 0.331, 0], ["Au", "4j", 0.5, 0, 0.2205], ["Ga", "4h", 0, 0.356, 0.5], ["Ga", "8l", 0, 0.2056, 0.181]], "relaxed_in": "r²SCAN", "starting_structure": "a calculated one from the Alexandria database"}, "values": {"unscreened_plasma_energy_of_free_electrons_eV": 5.29, "least_unscreened_plasma_energy_over_polarisations_eV": 4.23, "polarisation_of_plasmon_and_onset": "along a", "lowest_plasmon_eV": 14.0, "interband_onset_eV": null, "reflectance_percent": {"450 nm": 68, "550 nm": 68, "633 nm": 69, "650 nm": 69}, "permittivity_at_633_nm": {"ε1": -12, "ε2": 26}, "interband_ε2": {"0.5 eV": 76, "0.75 eV": 61, "1 eV": 70, "1.25 eV": 52, "1.5 eV": 34, "2 eV": 25, "3 eV": 14, "5 eV": 4.0}, "plasmonic_quality_−ε1/ε2_at_633_nm": 0.46, "colour_CIELAB": {"L*": 86, "a*": 0, "b*": 0, "C*": 1}, "sunlight_absorbed_by_an_opaque_piece_percent": 29, "daylight_through_a_10_nm_film_percent": 16, "width_of_hyperbolic_range_eV": 0.0, "absorption_of_a_small_sphere_in_water_um2_per_um3": {"400 to 700 nm": 11, "700 to 1350 nm": 2.9}, "mean_interband_ε2_from_800_to_2500_nm": 58}, "ground_state": {"method": "r²SCAN", "program": "dft", "energy_above_hull_meV_per_atom": 47, "magnetic_order": "none"}, "notes_on_the_results": {"notes": ["The free electrons' plasma energy is 5.29 eV (6.6 along a, 4.2 along b and 4.8 along c). The plasmon is given for light polarised along a, where the crystal conducts best. With the transitions between bands, the lowest plasmon lies at 14.00 eV, where that polarisation's ε₁ rises through zero and ε₂, with the free electrons' part, is 0.98.", "For light polarised along a, the ε₂ of the transitions between bands is already over 1 at 0.3 eV, the lowest energy that is looked at, so no onset is given. A clear window, in which it stays under 1 just above the plasmon, is looked for only where the plasmon lies under 5 eV.", "At 633 nm, by axis, ε is −16 + 22i along a, −2.1 + 33i along b and −19 + 23i along c. Depending on the polarisation, it reflects 71% along a, 63% along b and 73% along c, a contrast of 11 points by the unrounded values.", "The absorption of a small sphere of it in water has no strong, clear peak between 0.5 and 5 eV, but rises to 127 μm² per μm³ by 5 eV. The sphere's plasmon needs ε₁ near −3.5 and a small ε₂.", "From 0.57 eV to 1.22 eV, ε₁ is negative for one polarisation and positive for another. But to count as hyperbolic it has to be larger in size than ε₂ in both, and no such range is 0.05 eV wide. Within that stretch it comes nearest at 0.80 eV, where ε is −55 + 58i along a, −0.01 + 49i along b and 25 + 96i along c."]}, "run_times": {"this_property": ["r²SCAN single point with independent-particle optics (12 atoms, 288 k-points, 72-point k-mesh for the optics, 153 bands, k·p interpolation between the k-points): 78 s on 4 vCPUs (AMD EPYC)."]}}